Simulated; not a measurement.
{"formula": "LaCuHf2N4", "space_group": "Cmcm", "property": "spin–orbit splittings at the band edges", "method": {"name": "r²SCAN with spin–orbit coupling", "program": "dft", "known_error": "In our tests on 11 semiconductors with no atom heavier than tellurium, r²SCAN's split-off energies were typically 5% under the measured ones (in Carrier and Wei, arXiv:cond-mat/0403409), while its gaps are usually too narrow, and its spin splittings have had only one test against measurement (Sakano et al., arXiv:1205.3005)."}, "notes": ["The bands, and so the gap, were made self-consistent with spin–orbit coupling, with no atom moved.", "The crystal has an inversion, which with time reversal keeps every level twofold, so no band's spins are split.", "Coordinates of k are in the reciprocal axes of the conventional cell."], "caution": "The crystal's structure or ground state is in some doubt; see the notes after the results.", "structure": {"cell": {"a": 3.302, "b": 10.955, "c": 11.208}, "sites": [["La", "4c", 0, 0.1028, 0.25], ["Cu", "4c", 0, 0.8375, 0.25], ["Hf", "8f", 0, 0.3657, 0.0556], ["N", "4a", 0, 0, 0], ["N", "4c", 0, 0.4417, 0.25], ["N", "8f", 0, 0.2634, 0.6051]], "relaxed_in": "r²SCAN", "starting_structure": "a calculated one from the Alexandria database"}, "values": {"r²SCAN_gap_without_the_coupling_eV": 0.43, "r²SCAN_gap_with_the_coupling_eV": 0.43, "valence_top_at": "Γ", "conduction_bottom_at": "near k = (0, 0.71, 0)", "valence_spin_splitting_meV": 0, "valence_spin_splitting_coefficient_α_eV_Å": 0, "conduction_spin_splitting_meV": 0, "conduction_spin_splitting_coefficient_α_eV_Å": 0}, "ground_state": {"method": "r²SCAN", "program": "dft", "energy_above_hull_meV_per_atom": 38, "magnetic_order": "none"}, "notes_on_the_results": {"notes": ["Without the coupling, neither edge is a threefold level that lies clear of the other bands, so no split-off energy is given.", "The remaining notes are on the crystal's structure and ground state.", "In r²SCAN, a gap as narrow as this crystal's is often half the real one, or less."]}, "run_times": {"this_property": ["r²SCAN+SOC single point with band energies (16 atoms, 80 k-points, with a search for the band edges over many further k-points): 22 s on 16 vCPUs (AMD EPYC)."]}}